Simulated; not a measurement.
{"film": "amorphous InGaZnO₄ of low density (4.75 g/cm³)", "defect": "one added H", "method": "Plane-wave PAW DFT in VASP 6.6.1, with the potentials In_d, Ga_d_GW, Zn, O and H, at 450 eV, in a periodic amorphous cell of about 72 metal atoms, made self-consistent at the one k-point (¼, ¼, ¼). Each run begins with a rough one in PBEsol, which in a charged cell gives a BRMIX warning, as it starts from neutral atoms. Every run is a single point at a structure that r²SCAN relaxed in our DFT code, in a cell that a learned potential had quenched. A defect's structure is a minimum from a search about one site. It needn't be the lowest there, nor its charge the stable one. The cell has one defect for about 100 O, and a uniform background cancels any charge. Its O are matched to the perfect film's by the least movement, which also names any vacant site, and a distance from the defect is from the nearest of that site and its H. r²SCAN and LAK are meta-GGAs, and HSE06 is a screened hybrid. A shift is a core electron's binding energy, as XPS sees it, less its element's mean in the perfect cell. An initial-state shift has no hole, and is that of the depth of r²SCAN's 1s level, for the metals too. A shift with the hole comes from the cost in total energy of taking an electron from one atom's O 1s, In 3d, Ga 2p or Zn 2p shell and out of the cell, while the valence electrons relax, without spin, and the atoms and the other core electrons are held. That cost less the 1s level's depth is set against its mean over eight O, or two atoms of that metal, drawn at random from the perfect cell, and the difference is added to the initial-state shift. A defect's cell is aligned with the perfect one on the levels of the half of the atoms that lie furthest from the defect. The atoms described are any hydroxyl's O, the nearest metal to any H on metal and, where electrons are trapped, the nearby metal or pair of metals whose spheres gain most s electrons in r²SCAN. Beside an H, those must also match the metals that hold the electrons in our DFT code. If that leaves no O or no metal, the most changed one is added, which is that within 4 Å whose 1s level the defect moves most, up or down. In, Ga and Zn count as bonded to O within 2.65, 2.35 and 2.5 Å, and to H within 2.45, 2.2 and 2.25, and H to O within 1.3.", "film's_making": "The film is modelled by 8 cubic, periodic and stoichiometric cells of 168 atoms, with no surface and no hydrogen of their own. A learned potential cooled each from a melt, at 10 K/ps from 1,900 to 700 K, in a swollen box that it then released, which left it less dense, with wider voids. r²SCAN relaxed the cells to zero pressure, though a cube keeps a shear stress of about 1 GPa, and aged them: it put a vacancy (neutral, and +2) or a proton at each O, or a hydride beside each metal atom, relaxed, undid that and relaxed again, and kept any form that was over 0.04 eV lower with no O–O or metal–metal bond. A wider search can still find lower ones. A sputtered or ALD film isn't made so, and its structure may differ.", "known_errors": "An initial-state shift can have the wrong sign beside a defect: in our first 450 or so defects, r²SCAN's hole added 0.4 to 1.0 eV at a hydroxyl, and took 0.3 to 1.0 eV from a metal with trapped electrons, 0.2 ± 0.1 from a hydride's metal and 0.1 ± 0.2 from an O beside a vacancy. Beside a charged defect that was alone, with no free carriers, the shifts would be roughly 0.2 eV higher for each positive charge and lower for each negative one, which can be 100% of them, and that isn't added. The few drawn atoms leave the zero of the shifts with a hole unsure by about 0.04 eV, or 8% of a shift of 0.5 eV. In five defects' cells, a cutoff of 600 eV or four k-points moved r²SCAN's shifts by at most 0.01 eV, or 2% of their mean size. Between gases, such shifts were within about 5% of those of PySCF with all electrons, though each metal had only two or three gases. No larger cell was tried, and no second code has repeated a film.", "lab_check": "Against hydroxyls' measured O 1s shifts in eight crystalline hydroxides and oxyhydroxides, r²SCAN's were 14% (0.16 eV) off on average, mostly too small, which passes our bar of 25%. LAK's and HSE06's were 12% off. In amorphous InGaZnO₄, ZnGa₂O₄ and ZnAl₂O₄, seven separations of O 1s from a metal's line, less the same in that metal's own oxide, were 92% (0.23 eV) off in r²SCAN, which misses that bar, though the sources themselves scatter by 0.1 to 0.3 eV. The shifts of metal–metal bonds in GaSe and InSe had the right sign and were 33% too small, but are too few for a test. No shift at a vacancy or a hydride was checked.", "series": "XPS shifts: added H atoms in amorphous InGaZnO₄ of low density (4.75 g/cm³)", "cell": {"name": "cell 2, site 107", "atoms_with_no_defect": "In24 Ga24 Zn24 O96", "side_Å": 13.91, "film's_density_g/cm³": 4.75}, "charge": "−1", "hydrogen_is": "H on metal", "atoms_within_4_Å_of_the_defect_or_described_below,_by_their_numbers_in_this_cell,_xyz_in_Å": "H 168: 0.00 0.00 0.00; Zn 67: 0.69 -1.53 -0.04; In 5: 0.47 1.35 -1.26; O 136: -1.69 1.17 -1.74; O 151: 2.53 -1.14 0.28; O 107: -0.38 -2.55 1.17; O 143: 0.33 -0.19 -2.91; O 82: 2.30 1.77 -0.47; O 118: -0.57 3.27 -0.10; O 113: -3.19 -0.93 0.59; In 7: -2.02 -1.76 2.11; O 84: 0.74 -2.97 -1.54; Zn 61: 3.39 0.54 0.52; Ga 41: -1.48 0.05 -3.17; In 20: -2.46 2.57 -0.40", "about_this_form": ["This form came from a search for H on metal, which usually isn't the lowest at this charge: in r²SCAN a hydroxyl beside a metal–metal bond is often lower.", "The film doesn't go back once this defect is undone, so its changes include a lasting rearrangement."], "atoms": [{"line": "O 1s of atom 151", "is": "the most changed O within 4 Å", "neighbours_(and_how_many_O_each_metal_has)": "Zn at 1.90 Å (4 O), Zn at 1.91 Å (3 O), In at 2.03 Å (6 O)", "from_the_defect_Å": 2.78, "in_the_perfect_film": "Zn at 1.85 Å (3 O), Zn at 1.91 Å (4 O), In at 2.08 Å (6 O)", "moved_from_there_Å": 0.14, "initial-state_shift_in_r²SCAN_eV": -1.19, "of_which_the_change_from_the_perfect_film_eV": -0.43, "shift_with_the_hole_eV": {"r²SCAN": -1.26, "LAK": -1.3, "HSE06": -1.35}}, {"line": "Zn 2p of atom 67", "is": "the nearest metal to an H on metal", "neighbours": "O at 1.91, 1.91 and 2.08 Å; H at 1.68 Å; nearest metal Ga at 3.12 Å", "from_the_defect_Å": 1.68, "in_the_perfect_film": "O at 1.83, 1.85 and 2.01 Å; nearest metal Ga at 2.89 Å", "moved_from_there_Å": 0.34, "initial-state_shift_in_r²SCAN_eV": -0.35, "of_which_the_change_from_the_perfect_film_eV": -0.42, "shift_with_the_hole_eV": {"r²SCAN": -0.62, "LAK": -0.67, "HSE06": -0.68}}], "other_atoms_within_4_Å": {"columns": "the atom (and its neighbours), its distance from the defect in Å, its initial-state shift in r²SCAN, and the change in that from the perfect film, in eV", "rows": ["In 5 (5 O and 1 H, was 5 O) 1.90 -0.15 -0.39", "O 136 (In3Ga, was In2Ga) 2.70 -0.34 -0.43", "O 107 (InZn2) 2.84 -0.70 -0.08", "O 143 (In2Ga) 2.93 -0.19 -0.30", "O 82 (InZn2) 2.94 -0.82 -0.42", "O 118 (In2Ga) 3.32 -0.39 -0.03", "O 113 (In2Zn) 3.37 -0.64 0.13", "In 7 (5 O) 3.41 -0.35 0.10", "O 84 (InGaZn) 3.42 -0.23 -0.13", "Zn 61 (4 O) 3.47 -0.86 -0.20", "Ga 41 (4 O) 3.50 -0.17 -0.16", "In 20 (4 O) 3.58 0.28 0.06"]}, "initial-state_shifts_in_r²SCAN_of_the_cell's_96_O": {"mean_change_from_the_perfect_film_of_the_8_within_4_Å_eV": -0.21, "greatest_eV": {"here": 1.26, "at_the_same_sites_in_the_perfect_film": 1.26}, "number_over_+0.8_eV": {"here": 3, "at_the_same_sites_in_the_perfect_film": 3}}, "rough_addition_to_the_shifts_beside_the_defect_if_it_were_alone,_with_no_background_or_free_carriers,_as_a_point_charge_in_the_film's_calculated_static_permittivity_eV": -0.29, "mean_seconds_for_one_hole_on_16_vCPUs,_with_the_last_two_starting_from_r²SCAN's_orbitals": {"the start in PBEsol": 262, "r²SCAN": 454, "LAK": 480, "HSE06": 2158}, "run_times": ["r²SCAN ground state, with core levels and field gradients, in VASP, 2 runs (168 to 169 atoms): 542 to 1,048 s each on 16 vCPUs (AMD EPYC, Intel Xeon).", "single points with a core hole in r²SCAN, then LAK, then HSE06, in VASP, 2 runs (169 atoms): 2,971 to 3,740 s each on 16 vCPUs (Intel Xeon).", "LAK ground state, with core levels and field gradients, in VASP (169 atoms): 1,225 s on 16 vCPUs (AMD EPYC).", "HSE06 ground state, with core levels and field gradients, in VASP (169 atoms): 3,170 s on 16 vCPUs (AMD EPYC)."]}